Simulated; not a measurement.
{"formula": "AlVO4", "space_group": "P2/c", "property": "Bader charges", "method": {"name": "r²SCAN, with Bader's analysis of the density", "program": "our DFT code", "known_error": "In our tests on over 100 crystals, our DFT code's and VASP's mean charges of an element differed by 0.01 e in the median, and by about 0.3 e at most, in perchlorates, where our DFT code's match a calculation with all the electrons."}, "notes": ["A Bader charge is not an oxidation state: in a salt it's usually smaller, and in an alloy it also counts how the atoms share the space.", "Our own script averages the atoms' charges, and gives any maximum of the density on a bond between two like atoms of a non-metal or metalloid to those atoms.", "The remaining notes are on the crystal's structure and ground state.", "The gap in r²SCAN is typically 20 to 30% too narrow, by our tests."], "caution": "The crystal's structure or ground state is in some doubt; see the notes after the results.", "structure": {"cell": {"a": 4.346, "b": 5.354, "c": 4.693, "beta": 90.03}, "sites": [["Al", "2e", 0, 0.1626, 0.25], ["V", "2f", 0.5, 0.6771, 0.25], ["O", "4g", 0.2325, 0.1203, 0.5881], ["O", "4g", 0.2721, 0.3807, 0.0736]], "relaxed_in": "r²SCAN", "starting_structure": "a guess, made by putting other elements into a known structure and scaling its cell"}, "values": {"mean_charges_e": {"Al": 2.6, "V": 2.4, "O": -1.25}, "mean_basin_volumes_Å3": {"Al": 3.2, "V": 6.2, "O": 11.3}}, "ground_state": {"method": "r²SCAN", "program": "our DFT code", "energy_above_hull_meV_per_atom": 63, "magnetic_order": "none"}, "notes_on_the_results": {"notes": ["The remaining notes are on the crystal's structure and ground state.", "The crystal lies 63 meV per atom above another structure of this formula, one from the Materials Project in space group P-1."]}, "run_times": {"this_property": ["Our DFT code, r²SCAN single point with Bader charges (12 atoms, 360 k-points): 20 s on 4 vCPUs (AMD EPYC)."]}}